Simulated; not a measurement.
{"formula": "Ti2TaNb", "space_group": "Cmcm", "property": "plasma frequency and Fermi velocity", "method": {"name": "r²SCAN", "program": "The DFT code and BoltzTraP2 26.3.1", "known_error": "In our tests on 28 metals, its plasma frequencies missed the measured ones by 13% in the median and were mostly too high, most of all in the magnets Fe and FeSn, at 1.7 and 2.6 times the measured."}, "notes": ["BoltzTraP2 interpolated the bands from 1615 irreducible k-points. The sums over the Fermi surface are at 300 K, without spin–orbit coupling. The plasma frequency is Drude's, unscreened. All electrons are taken to have one mean free path λ, which isn't calculated. Correlations that make electrons heavier are left out.", "These are the figures of the magnetic order that is given, and can change much with that order.", "The remaining notes are on the crystal's structure and ground state.", "r²SCAN can give a metal moments that are too large, or that the real one lacks, and can choose the wrong order."], "caution": "The crystal's structure or ground state is in some doubt; see the notes after the results.", "values": {"plasma_frequency_eV": 5.73, "rms_fermi_velocity_1e5_m_per_s": 4.25, "resistivity_times_mean_free_path_1e-16_ohm_m2": 6.77, "lowest_plasma_frequency_eV": 5.28, "highest_plasma_frequency_eV": 5.97, "resistivity_times_mean_free_path_along_best_axis_1e-16_ohm_m2": 6.22, "resistivity_times_mean_free_path_along_worst_axis_1e-16_ohm_m2": 7.57, "spin_polarisation_of_current_percent": 15}, "structure": {"cell": {"a": 9.525, "b": 8.85, "c": 3.361}, "sites": [["Ti", "8g", 0.2518, 0.1249, 0.25], ["Ta", "4c", 0, 0.3722, 0.25], ["Nb", "4c", 0, 0.8785, 0.25]], "relaxed_in": "r²SCAN", "starting_structure": "a calculated one from the Alexandria database"}, "ground_state": {"method": "r²SCAN", "program": "dft", "energy_above_hull_meV_per_atom": 60, "magnetic_order": "ferromagnetic"}, "notes_on_the_results": {"notes": ["The plasma frequency is 5.97 eV along c, 5.90 along b and 5.28 along a, with a root mean square of 5.73.", "The resistivity times λ is 6.22 × 10⁻¹⁶ Ω m² along c, 6.67 along b and 7.57 along a, with a harmonic mean of 6.77.", "The mean plasma frequency is 4.34 eV for the majority spin and 3.74 eV for the minority spin, which add in squares. In these sums the two spins have 0.75 and 0.48 states per eV and atom, with root-mean-square velocities of 4.13 and 4.43 × 10⁵ m/s. With one relaxation time, the current's spin polarisation is 15%, in favour of the majority spin.", "The remaining notes are on the crystal's structure and ground state.", "Another structure of this formula, one from OQMD in space group F-43m, lies 17 meV per atom below the crystal."]}, "run_times": {"this_property": ["r²SCAN single point with band energies, 8 runs (8 atoms, 640 k-points, spin-polarised): from 18 s (bands at 235 k-points) to 36 s (bands at 807 k-points) on 16 vCPUs (AMD EPYC), summing to 3.5 min.", "BoltzTraP2, band interpolation and Boltzmann transport, 4 runs (8 atoms): from 8 s (21 bands, 96 irreducible k-points) to 19 s (23 bands, 1,615 irreducible k-points) on 4 vCPUs (Intel Xeon), summing to 45 s.", "Together these used 60 vCPU-minutes."]}}